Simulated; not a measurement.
{"material": "amorphous Sn₆₆W₁₈Ge₁₆ oxide", "nominal_atomic_percent": {"Ge": 5.03, "O": 68.55, "Sn": 20.75, "W": 5.66}, "how_its_cells_were_made": "The learned potential PET-MAD-S 1.6 cooled 6 melts of about 101 atoms (starting temperature 3200 to 3800 K) at 71 to 83 K/ps, with its pressure corrected to DFT's, to 45% of their starting temperature, and then to 300 K in a few ps. VASP, in r²SCAN+rVV10 without spin, then relaxed each glass's atoms and volume at 0 K. Springs kept the hot anions from pairing. So fast a quench leaves more disorder than a real glass has, and the composition may really crystallise or unmix.", "cell": "Number 2 of 6. One cell's values scatter about the glass's.", "atoms_in_the_cell": {"Ge": 5, "O": 70, "Sn": 21, "W": 6}, "structure": {"method": "A learned potential's quench, last relaxed in r²SCAN+rVV10 by our DFT code.", "cubic_cell_side_angstrom": 11.281, "positions_angstrom": {"Ge": [[4.71, 0.97, 5.89], [10.14, 5.58, 4.15], [6.48, 2.77, 1.69], [2.68, 7.9, 5.17], [5.43, 8.22, 1.73]], "O": [[2.42, 6.43, 4.23], [1.94, 10.7, 1.91], [9.62, 10.82, 7.89], [3.87, 8.89, 2.26], [4.57, 10.73, 4.95], [10.95, 1.74, 0.95], [5.91, 7.45, 7.22], [3.85, 9.46, 7.82], [2.53, 7.33, 0.74], [1.85, 7.27, 6.62], [3.82, 5.34, 6.24], [3.29, 3.9, 8.43], [3.21, 4.86, 11.01], [6.17, 7.34, 3.06], [6.81, 4.55, 1.44], [5.62, 2.27, 5.26], [4.4, 7.99, 5.18], [2.38, 1.05, 3.84], [3.21, 6.68, 8.73], [7.4, 2.21, 3.02], [2.2, 0.42, 8.88], [5.42, 0.04, 7.22], [3.18, 1.56, 6.48], [7.28, 9.6, 5.23], [1.54, 8.33, 10.01], [6.03, 10.76, 9.99], [10.2, 3.64, 8.36], [8.83, 11.18, 11.05], [3.17, 3.47, 4.1], [3.73, 10.24, 10.83], [8.72, 4.57, 3.64], [9.2, 7.79, 7.11], [7.9, 3.56, 10.18], [9.75, 8.57, 1.1], [0.76, 9.82, 7.7], [8.24, 8.74, 9.99], [8.07, 6.58, 0.97], [5.35, 7.08, 0.38], [6.37, 9.62, 1.28], [10.04, 4.07, 0.19], [3.77, 5.65, 2.35], [10.14, 10.75, 2.23], [7.26, 9.61, 7.82], [1.37, 4.14, 6.57], [0.35, 1.52, 7.07], [4.74, 1.77, 9.21], [8.62, 2.75, 6.06], [0.02, 2.75, 4.76], [3.38, 1.62, 0.34], [6.2, 4.88, 4.26], [0.34, 10.14, 11.25], [2.0, 9.4, 4.67], [0.91, 5.36, 0.65], [4.8, 3.3, 1.96], [8.03, 6.21, 9.55], [1.28, 3.09, 10.37], [10.28, 9.66, 4.88], [6.49, 1.58, 0.42], [5.35, 3.81, 10.5], [10.92, 0.79, 9.8], [1.03, 5.51, 8.77], [0.16, 5.27, 3.08], [10.37, 6.58, 10.44], [7.46, 1.38, 8.67], [6.44, 3.8, 7.84], [1.57, 3.19, 1.96], [10.23, 5.37, 5.84], [4.55, 0.46, 2.39], [9.28, 7.09, 3.56], [0.75, 8.14, 2.44]], "Sn": [[4.18, 5.17, 4.28], [7.57, 7.57, 8.18], [1.87, 2.43, 5.27], [8.94, 9.6, 6.33], [7.3, 3.18, 4.75], [7.5, 5.94, 2.86], [7.96, 10.83, 9.23], [3.24, 2.08, 2.32], [3.2, 10.46, 3.45], [10.36, 8.88, 3.12], [5.32, 11.18, 0.6], [9.42, 4.77, 9.68], [3.45, 2.98, 10.21], [4.27, 11.08, 8.93], [1.91, 6.32, 10.37], [4.93, 5.18, 0.73], [1.69, 6.35, 2.34], [10.45, 3.45, 6.43], [5.59, 9.26, 6.27], [2.19, 9.32, 0.56], [2.19, 8.47, 8.16]], "W": [[6.54, 2.84, 9.25], [2.53, 5.21, 7.54], [10.44, 0.04, 0.56], [9.03, 7.55, 11.14], [0.46, 0.25, 8.32], [0.44, 3.49, 0.58]]}}, "density": {"method": "The volume that VASP's r²SCAN+rVV10 gave after the learned potential's quench.", "known_error": "It was 4% from the measured density (root mean square) in 45 oxide glasses and dense films.", "g_per_cm3": 5.87}, "thermal_conductivity": {"method": "Calculated by the harmonic theory of Allen and Feldman, in r²SCAN+rVV10 without spin, by our plane-wave PAW DFT code. That relaxed the cell's atoms again at its volume, to 0.003 eV/Å, and found its force constants by perturbation theory, at 500 eV and Γ. They were interpolated to 4×4×4 wavevectors, with the long-ranged forces of the Born charges. A mode's diffusivity sums its couplings to the others by the heat flux, and we gave that sum's delta function a Gaussian's standard deviation of 1.1 meV, which is four spacings of the lower half of the modes. The modes have Bose–Einstein statistics, and the structure is frozen at every temperature. Anharmonicity, the long free paths of sound waves, any electrons' heat and a film's interfaces are left out.", "known_error": "It usually reads low, and it failed its check on films. For about 55 bulk oxide glasses at room temperature, it gave a median 0.8 of the measured value, and 0.65 to 1.1 for eight in ten. About a quarter of those were measured as diffusivities, which we multiplied by our own heat capacities. For 19 oxide and nitride films the median was 0.8 too, but that range was 0.5 to 1.6, and it predicted the changes between one laboratory's films no better than assuming none. In–Zn and In–Ga–Zn oxides read 0.45 to 0.75, and no oxide of Hf or Zr could be checked. Other temperatures are nearly unchecked, and the cold values can be much lower still, as Si₃N₄'s was at 100 K.", "at_300_k_w_per_m_k": 0.577, "along_x_y_and_z_at_300_k_w_per_m_k": [0.535, 0.619, 0.578], "by_temperature_w_per_m_k": {"100 K": 0.341, "150 K": 0.438, "200 K": 0.501, "250 K": 0.545, "300 K": 0.577, "400 K": 0.618, "500 K": 0.641, "600 K": 0.655}}, "dielectric_response": {"method": "Perturbation theory in r²SCAN+rVV10 by our DFT code, on a shifted 2×2×2 mesh, with the ions' part from the harmonic modes at Γ. One soft mode can dominate that part in a cell.", "known_error": "These weren't themselves checked against measurements. In 356 oxide cells both constants were a median 2% above those of a method in VASP, whose static constant erred by about 25% against measured oxides. That one was 1.6 to 1.8 times too high for five of nine films with much La or Zr, and only 0.4 to 0.6 of the four highest measured constants, those of Nb₂O₅, SrTa₂O₆, LaLuO₃ and a bismuth borate.", "electronic_dielectric_constant": 3.82, "static_dielectric_constant": 12.5, "mean_born_charges_e": {"Ge": 3.28, "O": -1.96, "Sn": 4.16, "W": 5.53}}, "run_times": ["r²SCAN+rVV10 relaxation, perturbation theory with a field and Allen–Feldman sums in our DFT code (102 atoms): 649 s on 16 vCPUs (AMD EPYC)."]}